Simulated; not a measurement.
{"formula": "Pd(NO3)2·2H2O", "space_group": "P2_1/c", "property": "band gap", "method": {"name": "HSE06, without phonons or spin–orbit coupling, but for the values that name the coupling", "program": "dft", "known_error": ""}, "notes": ["If this gap lies between the filled and the empty d levels of Pd, excitations within that shell can absorb light far below it.", "Coordinates of k are in the reciprocal axes of the conventional cell."], "values": {"band_gap_eV": 3.88, "gap_type": "indirect, but nearly direct", "valence_top_at": "zone-boundary point k = (0.5, 0, 0)", "conduction_bottom_at": "zone-boundary point k = (0.5, 0.5, 0)", "least_direct_gap_eV": 3.91, "least_direct_gap_at": "zone-boundary point k = (0.5, 0.5, −0.5)", "band_gap_with_spin_orbit_eV": 3.85}, "structure": {"cell": {"a": 5.542, "b": 5.258, "c": 10.093, "beta": 97.02}, "sites": [["Pd", "2a", 0, 0, 0], ["N", "4e", 0.2388, 0.2288, 0.7231], ["H", "4e", 0.2614, 0.5994, 0.0415], ["H", "4e", 0.4236, 0.6672, 0.5942], ["O", "4e", 0.157, 0.0973, 0.283], ["O", "4e", 0.1898, 0.214, 0.5917], ["O", "4e", 0.3016, 0.7241, 0.5208], ["O", "4e", 0.3694, 0.0572, 0.7748]], "relaxed_in": "r²SCAN+rVV10", "starting_structure": "a calculated one from the Materials Project"}, "ground_state": {"method": "r²SCAN+rVV10", "program": "dft", "energy_above_hull_meV_per_atom": 5, "band_gap_eV": 2.09, "magnetic_order": "none"}, "notes_on_the_results": {"notes": ["The gap with spin–orbit coupling is HSE06's, less the 0.03 eV that the coupling takes from the gap in r²SCAN on this structure."]}, "run_times": {"this_property": ["HSE06 single point with band energies (30 atoms, 36 k-points, bands at 5 k-points): 13 s on 16 vCPUs (AMD EPYC).", "r²SCAN single point (30 atoms, 36 k-points): 19 s on 4 vCPUs (Intel Xeon).", "r²SCAN single point (30 atoms, 144 k-points): 5 s on 16 vCPUs (AMD EPYC).", "r²SCAN single point with band energies, 2 runs (30 atoms, 36 k-points): 6 s (bands at 95 k-points) and 14 s (bands at 51 k-points) on 16 vCPUs.", "r²SCAN+SOC single point with band energies (30 atoms, 36 k-points, with a search for the band edges over many further k-points): 10 s on 16 vCPUs (AMD EPYC).", "Together these used 14 vCPU-minutes.", "Of these, the runs added for a study of the band edges with spin–orbit coupling (methods run: r²SCAN, r²SCAN+SOC) used 11 vCPU-minutes.", "A calculation may also rest on runs that weren't added for it."]}}